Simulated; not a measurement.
{"formula": "SmNi2Si2", "space_group": "I4/mmm", "property": "plasma frequency and Fermi velocity", "method": {"name": "r²SCAN", "program": "Our DFT code and BoltzTraP2 26.3.1", "known_error": "In our tests on 28 metals, its plasma frequencies missed the measured ones by 13% in the median and were mostly too high, most of all in the magnets Fe and FeSn, at 1.7 and 2.6 times the measured."}, "notes": ["BoltzTraP2 interpolated the bands from 264 irreducible k-points. The sums over the Fermi surface are at 300 K, without spin–orbit coupling. The plasma frequency is Drude's, unscreened. All electrons are taken to have one mean free path λ, which isn't calculated. Correlations that make electrons heavier are left out.", "The remaining notes are on the crystal's structure and ground state.", "Sm is calculated as trivalent, with its 4f electrons held in the core, so their moment and levels are left out. Its PAW file is pslibrary's, regenerated with an added f projector that was set by agreement with VASP."], "values": {"plasma_frequency_eV": 4.99, "rms_fermi_velocity_1e5_m_per_s": 4.83, "resistivity_times_mean_free_path_1e-16_ohm_m2": 10.6, "lowest_plasma_frequency_eV": 4.54, "highest_plasma_frequency_eV": 5.77, "resistivity_times_mean_free_path_along_best_axis_1e-16_ohm_m2": 8.79, "resistivity_times_mean_free_path_along_worst_axis_1e-16_ohm_m2": 11.9}, "structure": {"cell": {"a": 4, "c": 9.523}, "sites": [["Sm", "2a", 0, 0, 0], ["Ni", "4d", 0, 0.5, 0.25], ["Si", "4e", 0, 0, 0.3697]], "relaxed_in": "r²SCAN", "starting_structure": "a measured one from the Crystallography Open Database"}, "ground_state": {"method": "r²SCAN", "program": "our DFT code", "energy_above_hull_meV_per_atom": 0, "magnetic_order_without_4f_moments": "none"}, "notes_on_the_results": {"notes": ["The plasma frequency is 4.54 eV in the ab plane and 5.77 along c, with a root mean square of 4.99.", "The resistivity times λ is 11.9 × 10⁻¹⁶ Ω m² in the ab plane and 8.79 along c, with a harmonic mean of 10.6."]}, "run_times": {"this_property": ["Our DFT code, r²SCAN single point with band energies, 3 runs (5 atoms, 576 k-points): from 8 s (bands at 100 k-points) to 11 s (bands at 320 k-points) on 4 vCPUs (AMD EPYC), summing to 30 s.", "BoltzTraP2, band interpolation and Boltzmann transport, 2 runs (5 atoms, 4 bands): 7 s (100 irreducible k-points) and 7 s (264 irreducible k-points) on 4 vCPUs (AMD EPYC).", "Together these used 2.9 vCPU-minutes."]}}